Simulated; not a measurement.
{"formula": "HfSiO4", "space_group": "I4_1/a", "property": "effective masses", "method": {"name": "r²SCAN without spin–orbit coupling or phonons, as the bare bands' conductivity masses, averaged over each edge's carriers at 300 K", "program": "The DFT code and BoltzTraP2 26.3.1"}, "notes": ["A carrier's mass is the harmonic mean over directions.", "The distance to the next band is the least at one k-point, among the states within 0.1 eV of the edge.", "Coordinates of k are in the reciprocal axes of the conventional cell.", "The remaining notes are on the crystal's structure and ground state.", "The gap in r²SCAN is typically 20 to 30% too narrow, by our tests."], "caution": "Some of these results are doubtful; see the notes after them.", "values": {"electron_mass_mₑ": 5.3, "electron_masses_by_direction_mₑ": {"in the ab plane": 4.0, "along c": 15}, "electron_density_of_states_mass_mₑ": 16, "effective_density_of_conduction_states_at_300_K_per_cm3": 1.6e+21, "conduction_bottom_at": "near k = (0.33, 0.45, 0.7)", "distance_to_the_next_conduction_band_eV": 0.0, "hole_mass_mₑ": 2.3, "hole_masses_by_direction_mₑ": {"in the ab plane": 1.7, "along c": 9.2}, "hole_density_of_states_mass_mₑ": 6.0, "effective_density_of_valence_states_at_300_K_per_cm3": 3.7e+20, "valence_top_at": "Γ", "distance_to_the_next_valence_band_eV": 0.0}, "structure": {"origin_choice": 2, "cell": {"a": 4.72, "c": 10.461}, "sites": [["Hf", "4a", 0, 0.25, 0.125], ["Si", "4b", 0, 0.25, 0.625], ["O", "16f", 0.1577, 0.0103, 0.2975]], "relaxed_in": "r²SCAN", "starting_structure": "a calculated one from the Alexandria database"}, "ground_state": {"method": "r²SCAN", "program": "dft", "energy_above_hull_meV_per_atom": 71, "magnetic_order": "none"}, "notes_on_the_results": {"notes": ["Two bands meet at the valence top.", "The remaining notes are on the crystal's structure and ground state.", "The crystal lies 71 meV per atom above another structure of this formula, a measured one (COD 9000852) in space group I4_1/amd."], "on_the_method": {"known_error": "We have no test on bands as narrow as its electrons', whose masses depend strongly on the functional, and whose real carriers often hop as small polarons, while in our tests the holes' masses of nine semiconductors were 13% off HSE06's."}}, "run_times": {"this_property": ["r²SCAN single point with band energies, 3 runs (12 atoms, 75 k-points): from 5 s (bands at 2 k-points) to 9 s (bands at 67 k-points) on 4 vCPUs (AMD EPYC), summing to 22 s.", "r²SCAN single point with band energies, 4 runs (12 atoms, 75 k-points): from 9 s (bands at 286 k-points) to 12 s (bands at 320 k-points) on 16 vCPUs (AMD EPYC), summing to 39 s.", "BoltzTraP2, band interpolation and Boltzmann transport (12 atoms, 5 bands, 607 irreducible k-points): 51 s on 4 vCPUs (AMD EPYC).", "Together these used 15 vCPU-minutes."]}}